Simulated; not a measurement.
{"formula": "CsKPaCl6", "space_group": "P-31c", "property": "band gap", "method": {"name": "HSE06, without phonons or spin–orbit coupling", "program": "dft", "known_error": "We have no test on such magnets, and in our tests on four magnetic dioxides of actinides HSE06 missed the measured gap by 0.3 eV on average."}, "notes": ["HSE06's band edges were sought on its k-mesh, at points where the ground state's bands lie at or near their edges, and where its own levels pointed to a narrower gap. So a place that symmetry doesn't fix is usually taken from those bands, and is only rough.", "Spin–orbit coupling, which is left out, splits a partly filled f shell, and may change this gap markedly.", "Coordinates of k are in the reciprocal axes of the conventional cell.", "The remaining notes are on the crystal's structure and ground state.", "Few compounds of Pa have been made, so a missing competing phase is likelier than usual.", "A partly filled 5f shell has several states in r²SCAN, and a calculation can end in one that is up to 0.1 eV per atom above the lowest, with another gap and another ranking of the magnetic orders.", "r²SCAN puts the filled 5f levels of protactinium too high and the empty ones too low, so the real gap may be much wider than r²SCAN's, as it was by 1.5 to 2 eV in our tests of three dioxides.", "r²SCAN+rVV10 can choose the wrong magnetic order, or give one to a crystal that really has none."], "caution": "The crystal's structure or ground state is in some doubt; see the notes after the results.", "values": {"band_gap_eV": 3.44, "gap_type": "direct", "valence_top_at": "near k = (0.33, 0.33, 0.29)", "conduction_bottom_at": "near k = (0.33, 0.33, 0.29)", "least_direct_gap_eV": 3.44, "band_gap_with_spin_orbit_eV": null}, "structure": {"cell": {"a": 8.189, "c": 10.741}, "sites": [["Cs", "2c", "1/3", "2/3", 0.25], ["K", "2b", 0, 0, 0], ["Pa", "2d", "2/3", "1/3", 0.25], ["Cl", "12i", 0.0765, 0.3901, 0.6107]], "relaxed_in": "r²SCAN+rVV10", "starting_structure": "a calculated one from the Alexandria database"}, "ground_state": {"method": "r²SCAN+rVV10", "program": "dft", "energy_above_hull_meV_per_atom": 53, "band_gap_eV": 1.33, "band_gap_with_spin_orbit_eV": 1.07, "magnetic_order": "ferromagnetic", "kind_of_order_is_decided_in_this_method": false}, "notes_on_the_results": {"notes": ["Both edges belong to the majority spin.", "The valence bands are as high at Γ, to within 0.01 eV.", "HSE06 with spin–orbit coupling isn't set up here for magnets. The change that the coupling makes in r²SCAN+rVV10 would leave a gap of 3.18 eV, but what it does to this partly filled shell there needn't hold in HSE06.", "The remaining notes are on the crystal's structure and ground state.", "The ground state's moments on protactinium are the spins alone, without the orbital moments that spin–orbit coupling brings. The real moments on protactinium, and their order, may be quite different, or they may vanish.", "The magnetic order is undecided, since the lowest states are too close to rank with confidence. The spins lie 7.2 Å or more apart and hardly couple, so they would be paramagnetic at all but the lowest temperatures."]}, "run_times": {"this_property": ["HSE06 single point with band energies (18 atoms, 18 k-points, bands at 3 k-points, spin-polarised): 5.5 min on 16 vCPUs (Intel Xeon).", "HSE06 single point with band energies (18 atoms, 18 k-points, bands at 3 k-points, spin-polarised): 3.0 min on 32 vCPUs (Intel Xeon).", "PBEsol+U single point, 2 runs (18 atoms, 2×2×2 k-mesh, spin-polarised): 28 to 29 s each on 4 vCPUs (Intel Xeon).", "PBEsol+U search for the lowest filling of the orbitals (18 atoms, 2×2×2 k-mesh, spin-polarised, light settings): 23 s on 4 vCPUs (Intel Xeon).", "Together these used 3.2 vCPU-hours."]}}